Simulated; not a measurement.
{"formula": "C14H12CoN4O2", "space_group": "C2/c", "property": "band gap and magnetic moments under pressure", "method": {"name": "r²SCAN+rVV10, from cells of slightly less and more volume with the shape and atoms relaxed, at 0 K", "program": "dft", "known_error": "In our tests of r²SCAN on nine mostly stiff crystals without moments, the gap's dE/d ln V was on average 1.0 eV from the measured one and its dE/dP 7 meV per GPa, though a soft crystal's error per GPa can be many times that, and those tests say nothing of a magnet's slopes."}, "notes": ["Its molecules, chains or layers are only weakly bound to one another, so the modulus, and any slope per GPa, is rough.", "The remaining notes are on the crystal's structure and ground state.", "Without a U, the gap in r²SCAN+rVV10 of a compound with moments on an open d shell can be several times too narrow.", "r²SCAN+rVV10 can choose the wrong magnetic order, or give one to a crystal that really has none."], "caution": "Some of these results are doubtful; see the notes after them.", "values": {"gap_slope_with_pressure_meV_per_GPa": -59.1, "gap_slope_with_log_volume_eV": 0.74, "least_direct_gap_slope_with_log_volume_eV": 0.72, "log_moment_slope_with_log_volume": 0.06, "hydrostatic_bulk_modulus_GPa": 12.4}, "structure": {"cell": {"a": 16.674, "b": 4.362, "c": 18.502, "beta": 96.24}, "sites": [["Co", "4e", 0, 0.0458, 0.25], ["C", "8f", 0.0451, 0.3497, 0.3896], ["C", "8f", 0.0894, 0.4729, 0.9414], ["C", "8f", 0.1134, 0.2887, 0.6554], ["C", "8f", 0.1442, 0.3861, 0.3124], ["C", "8f", 0.1638, 0.355, 0.9274], ["C", "8f", 0.1915, 0.433, 0.8613], ["C", "8f", 0.2134, 0.1603, 0.9818], ["O", "8f", 0.152, 0.4407, 0.6178], ["N", "8f", 0.0713, 0.2824, 0.3253], ["N", "8f", 0.0757, 0.1385, 0.6931], ["H", "8f", -0.0134, 0.2567, 0.3981], ["H", "8f", 0.0666, 0.4263, 0.9929], ["H", "8f", 0.1639, 0.3197, 0.2607], ["H", "8f", 0.1766, 0.0807, 0.0235], ["H", "8f", 0.2354, -0.0393, 0.9544], ["H", "8f", 0.2495, 0.3504, 0.8481]], "relaxed_in": "r²SCAN+rVV10", "starting_structure": "a measured one from the Crystallography Open Database"}, "ground_state": {"method": "r²SCAN+rVV10", "program": "dft", "energy_above_hull_meV_per_atom": 192, "band_gap_eV": 1.86, "magnetic_order": "ferromagnetic", "kind_of_order_is_decided_in_this_method": false}, "notes_on_the_results": {"notes": ["With 2% less and more volume (steps of 0.02 in ln V), and the shape and atoms relaxed, in the same magnetic order, the pressure changes by +0.27 and −0.22 GPa, which is a bulk modulus of 12.4 GPa. Each 1% of volume changes a by −0.05%, b by 1.18% and c by −0.07%, and the angles too.", "The r²SCAN+rVV10 gap changes by −14 meV when squeezed and by +16 meV when stretched, so dE/d ln V is 0.74 eV and dE/dP is −59.1 meV per GPa.", "The least direct gap changes by −14 meV when squeezed and by +15 meV when stretched, so its dE/d ln V is 0.72 eV and its dE/dP is −58.1 meV per GPa.", "The integral of the spin density's size, which is 0.09 μB per atom, changes by −0.10% when squeezed and by +0.13% when stretched, so d ln m/d ln V is 0.06. The net moment doesn't change.", "A slope of under 1 eV in the volume is within the method's error, so even its sign is unsure.", "The remaining notes are on the crystal's structure and ground state.", "Its volume ends 9% smaller and its cell's b ends 10% shorter than in the measured structure from which it began. The calculation leaves out thermal and zero-point expansion.", "The magnetic order is undecided, since the lowest states are too close to rank with confidence.", "The gap depends on the order: in r²SCAN+rVV10 and on the same k-points, another state, with opposed spins and no net moment, has a gap that is 0.13 eV wider."]}, "run_times": {"this_property": ["r²SCAN+rVV10 relaxation in a fixed cell, 9 runs (66 atoms, 80 k-points, spin-polarised): from 67 s (4 steps) to 6.1 min (7 steps) on 16 vCPUs, summing to 26 min.", "r²SCAN+rVV10 single point with band energies, 3 runs (66 atoms, 80 k-points, spin-polarised): from 64 s (bands at 33 k-points) to 94 s (bands at 38 k-points) on 16 vCPUs (Intel Xeon), summing to 4.0 min.", "Together these used 8.1 vCPU-hours."]}}